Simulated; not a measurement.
{"formula": "Zn2Al2S5", "space_group": "P2_1", "property": "elastic stiffness", "method": {"name": "r²SCAN, from the stresses under strains of about 1% with the atoms relaxed, at 0 K", "program": "dft", "known_error": "In our tests of r²SCAN on semiconductors and insulators without moments, the bulk modulus was typically 6% from the measured one (167 crystals), and the shear modulus 4%, mostly too high (57)."}, "notes": ["The constants are the independent ones, in Voigt's notation, with x along a and y in the plane of a and b.", "The first three moduli are a polycrystal's, as Hill's means of Reuss's and Voigt's bounds, and they give the sound speeds and the Debye temperature. The hydrostatic bulk modulus is a single crystal's, in the limit of zero pressure. The minimum conductivity is Cahill's estimate of what vibrations alone would carry in the same solid fully disordered, at high temperature, and isn't the crystal's.", "An elastically stable crystal can still have unstable vibrations.", "The remaining notes are on the crystal's structure and ground state.", "The gap in r²SCAN is typically 20 to 30% too narrow, by our tests."], "values": {"bulk_modulus_GPa": 47.0, "shear_modulus_GPa": 29.9, "young_modulus_GPa": 74.0, "poisson_ratio": 0.24, "elastically_stable": true, "elastic_constants_GPa": {"C11": 91.8, "C12": 18.8, "C13": 29.4, "C22": 108, "C23": 17.6, "C33": 91.6, "C44": 25.2, "C55": 27.7, "C66": 24.8, "C15": 0.1, "C25": 0.1, "C35": 0.0, "C46": -0.1}, "density_g_per_cm3": 3.06, "hydrostatic_bulk_modulus_GPa": 47.0, "bulk_modulus_bounds_GPa": [47.0, 47.0], "shear_modulus_bounds_GPa": [29.2, 30.6], "universal_anisotropy_index": 0.23, "bulk_over_shear_modulus": 1.57, "young_moduli_along_x_y_z_GPa": [80.7, 102, 80.9], "linear_compressibilities_along_x_y_z_per_TPa": [7.15, 6.83, 7.31], "longitudinal_sound_speed_km_per_s": 5.32, "transverse_sound_speed_km_per_s": 3.12, "mean_sound_speed_km_per_s": 3.46, "debye_temperature_K": 375, "minimum_lattice_thermal_conductivity_W_per_m_K": 0.85}, "structure": {"cell": {"a": 6.508, "b": 6.148, "c": 9.895, "beta": 109.16}, "sites": [["Zn", "2a", 0.0304, 0, 0.3893], ["Zn", "2a", 0.2388, 0.9863, 0.8077], ["Al", "2a", 0.1614, 0.4996, -0.0001], ["Al", "2a", 0.3712, 0.4972, 0.3968], ["S", "2a", 0.0406, 0.6156, 0.4009], ["S", "2a", 0.1639, 0.1299, 0.0037], ["S", "2a", 0.2433, 0.6119, 0.8091], ["S", "2a", 0.3758, 0.1286, 0.4057], ["S", "2a", 0.4276, 0.6228, 0.1983]], "relaxed_in": "r²SCAN", "starting_structure": "a calculated one from the Materials Project"}, "ground_state": {"method": "r²SCAN", "program": "dft", "energy_above_hull_meV_per_atom": 15, "magnetic_order": "none"}, "run_times": {"this_property": ["r²SCAN relaxation in a fixed cell for the elastic constants, 5 runs (18 atoms, 60 k-points): from 18 s (1 step) to 68 s (5 steps) on 4 vCPUs, summing to 3.6 min.", "r²SCAN relaxation in a fixed cell for the elastic constants, 4 runs (18 atoms, 60 k-points, 5 steps): 19 to 26 s each on 16 vCPUs (AMD EPYC), summing to 85 s.", "Together these used 37 vCPU-minutes."]}}